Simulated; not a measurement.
{"formula": "RbSbTe2", "space_group": "R-3m", "property": "refractive index and optical absorption", "method": {"name": "r²SCAN+rVV10 by independent particles, moved to HSE06's gap, without excitons, local fields, phonons or spin–orbit coupling", "program": "dft", "known_error": "In our tests on 54 crystals with direct gaps over 1.2 eV, it missed the refractive index measured below the gap by 3% on average, while Abbe numbers were about a quarter too high, and absorption near the edge was often only half the measured."}, "notes": ["The onsets share the error of HSE06's gap. In our tests on 150 semiconductors to which it gave 1 to 4 eV, HSE06 missed the measured gap by 0.3 eV on average, and was up to about 1 eV too narrow in ionic ones.", "Coordinates of k are in the reciprocal axes of the conventional cell.", "The remaining notes are on the crystal's structure and ground state.", "Without spin–orbit coupling, a narrow gap in r²SCAN+rVV10 of a compound of Sb, Te, Hg or Tl can be too wide as well as too narrow.", "With spin–orbit coupling a gap in r²SCAN+rVV10 is usually too narrow, so it needn't be nearer the real one than the gap without."], "caution": "Some of these results are doubtful; see the notes after them.", "structure": {"cell": {"a": 4.47, "c": 25.549}, "sites": [["Rb", "3a", 0, 0, 0], ["Sb", "3b", 0, 0, 0.5], ["Te", "6c", 0, 0, 0.2335]], "relaxed_in": "r²SCAN+rVV10", "starting_structure": "a calculated one, made by putting other elements into a structure from the Materials Project or the Crystallography Open Database and relaxing it with the learned potential PET-OMat"}, "values": {"refractive_index_at_long_wavelengths": 3.51, "electronic_permittivity": 12.3, "refractive_index_at_589_nm": 4.81, "refractive_index_at_589_nm_by_polarisation": {"across c": 5.31, "along c": 3.66}, "birefringence_at_long_wavelengths": 0.537, "birefringence_at_589_nm": 1.644, "abbe_number": null, "onset_of_direct_absorption_at_1_per_μm_eV": 1.64, "onset_above_band_gap_eV": 0.46, "onset_of_direct_absorption_at_10_per_μm_eV": 1.88, "direct_absorption_at_589_nm_per_μm": 18, "efficiency_of_an_ideal_solar_cell_0.5_μm_thick_by_direct_absorption_percent": 19.4}, "ground_state": {"method": "r²SCAN+rVV10", "program": "dft", "energy_above_hull_meV_per_atom": 0, "magnetic_order": "none"}, "notes_on_the_results": {"notes": ["Every transition is moved up by 0.26 eV, which makes the least direct gap 1.64 eV, as in HSE06. The band gap in HSE06 is 1.18 eV, and without phonons nothing is absorbed between the two.", "The transition across r²SCAN+rVV10's least direct gap, at a point near k = (0, 0.17, 0.45), is allowed: its Kane energy 2|p|²/m is 2.03 eV, as a mean over polarisations (2.9 across c and 0.28 along c).", "The polarisations' onsets lie close together: their spread, from where one reaches 1 per μm to where all do, is 0.07 eV.", "Up to 9 eV, the mean ε₂, smoothed by 0.1 eV, has peaks of 24 at 3.2 eV, 13 at 4.6 eV, 2.7 at 6.9 eV and 3.0 at 8.0 eV.", "Light of 589 nm lies above the direct gap, so the index there is the real part of a complex one, which we haven't tested and which can change fast with the wavelength. The mean index doesn't rise from 656 nm to 486, where it is 4.71 and 4.47, so it has no Abbe number.", "Sunlight (AM1.5G) offers 40.9 mA/cm² above the band gap of 1.18 eV, of which a film 500 nm thick on a mirror, with no reflection at its front, absorbs 24.1 by direct transitions. With only the radiative loss of a perfect absorber with that gap, a film's efficiency would be 19.4%. With so indirect a gap a real film also absorbs with a phonon's help, as silicon does, and could be far more efficient.", "Spin–orbit coupling, which is left out, narrows the least direct gap by 0.22 eV, and may move the onsets by as much."]}, "run_times": {"this_property": ["HSE06 single point with band energies (4 atoms, 108 k-points, bands at 4 k-points): 14 s on 16 vCPUs (Intel Xeon).", "r²SCAN+rVV10 single point with independent-particle optics (4 atoms, 256 k-points, 54 bands, k·p interpolation between the k-points): 18 s on 4 vCPUs (Intel Xeon).", "r²SCAN+rVV10 single point with independent-particle optics (4 atoms, 256 k-points, 1 k-point for the optics, 8 empty bands): 12 s on 4 vCPUs (Intel Xeon).", "Together these used 5.7 vCPU-minutes."]}}